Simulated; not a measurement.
{"formula": "Na6CaBr8", "space_group": "Fm-3m", "property": "relaxed structure and formation energy", "method": {"name": "r²SCAN+rVV10", "program": "dft"}, "notes": ["A learned potential took the relaxation's first steps, and DFT finished it. No distortion of lower symmetry was looked for, except any that an order of spins or orbitals brings, so the crystal may be unstable against one.", "The hull is built from a list of measured and predicted phases of these elements, in the same method. Most of those were relaxed by a learned potential and then loosely by DFT, which in a few left the potential's cell as it was.", "A label such as Br1 counts that element's sites, in the structure's order.", "The formation energy is relative to bcc Na, fcc Ca and solid Br₂.", "Our list of phases has no other structure of this formula, so none was compared.", "The gap of a halide in r²SCAN+rVV10 is typically 25 to 35% too narrow, by our tests."], "values": {"formation_energy_eV_per_atom": -1.899, "energy_above_hull_meV_per_atom": 1, "cohesive_energy_eV_per_atom": 3.29, "band_gap_eV": 5.11, "gap_is_direct": true, "least_direct_gap_eV": 5.11, "density_g_per_cm3": 3.3, "volume_Å3_per_atom": 27.44, "magnetic_order": "none", "dimensions_of_bonding": 3, "is_polar": false, "nearest_neighbours_Å": {"Ca–Br": 2.88, "Na–Br": 2.95}, "neighbours": {"Na": "6 Br at 2.95 Å [NaBr₆ octahedron]", "Ca": "6 Br at 2.88 Å [CaBr₆ octahedron]", "Br1": "6 Na at 2.95 Å", "Br2": "1 Ca at 2.88 Å and 4 Na at 2.95 Å"}, "lowest_mixture_of_other_formulas": [{"formula": "NaBr", "space_group": "Fm-3m", "share_of_atoms": 0.8, "formation_energy_eV_per_atom": -1.8, "structure_is_from": "the Materials Project"}, {"formula": "CaBr2", "space_group": "R-3m", "share_of_atoms": 0.2, "formation_energy_eV_per_atom": -2.298, "structure_is_from": "Alexandria"}], "energy_above_that_mixture_meV_per_atom": 1}, "structure": {"cell": {"a": 11.808}, "sites": [["Na", "24d", 0, 0.25, 0.25], ["Ca", "4a", 0, 0, 0], ["Br", "8c", 0.25, 0.25, 0.25], ["Br", "24e", 0.2441, 0, 0]], "relaxed_in": "r²SCAN+rVV10", "before_relaxation": {"source": "a calculated one from the Alexandria database", "space_group": "Fm-3m", "cell": {"a": 12.097}, "sites": [["Na", "24d", 0, 0.25, 0.25], ["Ca", "4a", 0, 0, 0], ["Br", "8c", 0.25, 0.25, 0.25], ["Br", "24e", 0.2404, 0, 0]]}}, "notes_on_the_results": {"notes": ["Through its 6 Br, Na shares edges with 8 Na and 2 Ca, and corners with 6 Na (Na–Br–Na 177 to 180°). Through its 6 Br, Ca shares edges with 12 Na.", "The CaBr₂ in the mixture lies 7 meV per atom below a measured form, which is in space group Pnnm (COD 4031227).", "The relaxed crystal is itself among the listed phases, one from Alexandria.", "No moments survive from a start with parallel spins.", "The band gap is direct, at Γ."], "on_the_method": {"known_error": "On compounds with a large volume per atom in our tests, it missed measured formation enthalpies by 0.06 eV per atom and volumes by 1.7% on average. Its competing phases and elements may have used any of our builds. Put on one zero, their energies agreed within 0.13 meV per atom in nine of ten, but about one magnetic run in fifty ended in another state."}}, "run_times": {"relaxation_and_ground_state": ["The learned potential PET-MAD, first guess at the structure, which DFT may not use (15 atoms): 12 s on 4 vCPUs (AMD EPYC).", "r²SCAN+rVV10 single point, 2 runs (15 atoms): 7 s (5×5×5 k-mesh) and 8 s (3×3×3 k-mesh, spin-polarised) on 4 vCPUs (AMD EPYC).", "r²SCAN+rVV10 relaxation (15 atoms, 3×3×3 k-mesh, 5 steps): 12 s on 4 vCPUs (AMD EPYC).", "r²SCAN+rVV10 single point with band energies, 2 runs (15 atoms, 3×3×3 k-mesh): 8 s (bands at 2 k-points) and 11 s (bands at 22 k-points) on 4 vCPUs (AMD EPYC).", "Together these used 3.9 vCPU-minutes."]}}